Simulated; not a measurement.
{"formula": "Cr2VS4", "space_group": "Pbam", "property": "electric field gradients and quadrupole couplings", "method": {"name": "r²SCAN", "program": "dft", "known_error": "In our tests on 74 crystals, none a known magnet or with a U, 83 quadrupole couplings lay typically 10% from the measured ones, but small ones can be far off, and in four salts with nearly degenerate d orbitals Fe's Mössbauer splittings were mostly 1.6 to 3 times too large."}, "notes": ["The gradients are for atoms at rest. Vzz is the tensor's principal value of largest size. A coupling is the size of eQVzz/h, for the isotope's tabulated quadrupole moment Q (Stone, IAEA, INDC(NDS)-0833, 2021). A site's number counts its element's sites in the structure's order.", "The gradients are those of the magnetic state, whose order, uneven filling of the orbitals or slight distortion can give a site a gradient or an asymmetry that the structure's symmetry forbids. Where it makes a site's atoms differ, the largest is given. An NQR line leaves out the hyperfine field of that order, which would split it.", "The remaining notes are on the crystal's structure and ground state.", "Without a U, r²SCAN can turn an insulating sulfide or selenide with moments into a metal, as r²SCAN did GaV₄S₈ in our tests, though most such metals had no gap in HSE06 either.", "r²SCAN can give a metal moments that are too large, or that the real one lacks, and can choose the wrong order."], "caution": "Some of these results are doubtful; see the notes after them.", "structure": {"cell": {"a": 5.756, "b": 12.076, "c": 3.402}, "sites": [["Cr", "4g", 0.0088, 0.2537, 0], ["V", "2b", 0, 0, 0.5], ["S", "4g", 0.2277, 0.9075, 0], ["S", "4h", 0.2452, 0.6661, 0.5]], "relaxed_in": "r²SCAN", "starting_structure": "a calculated one from the Alexandria database"}, "values": {"sites": {"Cr": {"Vzz_1e21_V_per_m2": -2.99, "asymmetry": 0.51, "isotope": "53Cr", "quadrupole_coupling_size_MHz": 10.9, "highest_NQR_line_MHz": 5.66}, "V": {"Vzz_1e21_V_per_m2": -2.16, "asymmetry": 0.6, "Vzz_axis": "at 45° to its shortest bond (to S)", "isotope": "51V", "quadrupole_coupling_size_MHz": 2.71, "highest_NQR_line_MHz": 0.559}, "S1": {"Vzz_1e21_V_per_m2": -4.29, "asymmetry": 0.55, "isotope": "33S", "quadrupole_coupling_size_MHz": 7.21, "highest_NQR_line_MHz": 3.78}, "S2": {"Vzz_1e21_V_per_m2": -3.72, "asymmetry": 0.71, "isotope": "33S", "quadrupole_coupling_size_MHz": 6.24, "highest_NQR_line_MHz": 3.37}}}, "ground_state": {"method": "r²SCAN", "program": "dft", "energy_above_hull_meV_per_atom": 70, "magnetic_order": "antiferromagnetic"}, "notes_on_the_results": {"notes": ["By Löwdin's projections, V's d orbitals hold 3.76 electrons, and dxy + dx²−y² − (dxz + dyz)/2 − dz² is −0.02, with z along the axis of Vzz. These counts move charge from anions to cations, so they compare only between sites with like neighbours, and to about 0.03 electron. A positive imbalance makes Vzz more positive, but uneven p orbitals, which aren't counted, often outweigh it.", "At Cr, S1 and S2, a coarser mesh of k-points may change the gradient by up to a quarter, or by 0.04 × 10²¹ V/m² where it is small.", "The remaining notes are on the crystal's structure and ground state.", "The crystal lies 70 meV per atom above another structure of this formula, one from the Materials Project in space group C2/m.", "In its magnetic order, a distortion shifts atoms by up to 0.05 Å, which is averaged out in the structure that is given."]}, "run_times": {"this_property": ["r²SCAN single point with electric field gradients, 2 runs (28 atoms, spin-polarised): 45 s (108 k-points) and 82 s (216 k-points) on 16 vCPUs (AMD EPYC).", "r²SCAN single point (28 atoms, 180 k-points, spin-polarised): 88 s on 16 vCPUs (AMD EPYC).", "Together these used 57 vCPU-minutes."]}}